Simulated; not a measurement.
{"formula": "EuPtIn", "space_group": "Pnma", "property": "electric field gradients and quadrupole couplings", "method": {"name": "r²SCAN", "program": "dft", "known_error": "These runs use the DFT code's usual PAW data, as the ground state did."}, "notes": ["The gradients are for atoms at rest. Vzz is the tensor's principal value of largest size. A coupling is the size of eQVzz/h, for the isotope's tabulated quadrupole moment Q (Stone, IAEA, INDC(NDS)-0833, 2021).", "Spin–orbit coupling is left out, which can move the gradients at and beside Eu, Pt and In. In our tests it moved some heavy elements' by next to nothing, and Bi's in Bi₂Se₃ by over half.", "We haven't compared a gradient at Eu with measurement, so the known error doesn't cover it.", "We haven't compared a gradient at Pt with measurement, so the known error doesn't cover it.", "The gradients are those of the magnetic state, whose order, uneven filling of the orbitals or slight distortion can give a site a gradient or an asymmetry that the structure's symmetry forbids. Where it makes a site's atoms differ, the largest is given. An NQR line leaves out the hyperfine field of that order, which would split it.", "The remaining notes are on the crystal's structure and ground state.", "r²SCAN puts Eu's filled 4f levels too high, which narrows the gap of a compound of divalent Eu or closes it, and its volume can be 5% too small.", "r²SCAN can choose the wrong magnetic order in a metal."], "caution": "Some of these results are doubtful; see the notes after them.", "structure": {"cell": {"a": 7.395, "b": 4.48, "c": 8.457}, "sites": [["Eu", "4c", 0.0339, 0.25, 0.1788], ["Pt", "4c", 0.2683, 0.25, 0.878], ["In", "4c", 0.1461, 0.25, 0.5644]], "relaxed_in": "r²SCAN", "starting_structure": "a calculated one from the Materials Project"}, "values": {"sites": {"Eu": {"Vzz_1e21_V_per_m2": 6.5, "asymmetry": 0.05, "isotope": "151Eu", "quadrupole_coupling_size_MHz": 142, "highest_NQR_line_MHz": 42.5}, "Pt": {"Vzz_1e21_V_per_m2": 22.8, "asymmetry": 0.37, "Vzz_axis": "at 76° to its shortest bond (to In)"}, "In": {"Vzz_1e21_V_per_m2": -8.47, "asymmetry": 0.31, "isotope": "115In", "quadrupole_coupling_size_MHz": 158, "highest_NQR_line_MHz": 26.1}}}, "ground_state": {"method": "r²SCAN", "program": "dft", "energy_above_hull_meV_per_atom": 0, "magnetic_order": "antiferromagnetic", "kind_of_order_is_decided_in_this_method": false}, "repeats": [{"of": "a calculation of field gradients", "report": ["It gave no result. It was stopped before it finished."]}], "notes_on_the_results": {"notes": ["By Löwdin's projections in the DFT code, Pt's d orbitals hold 9.08 electrons, and dxy + dx²−y² − (dxz + dyz)/2 − dz² is −0.03, with z along the axis of Vzz. These counts move charge from anions to cations, so they compare only between sites with like neighbours, and to about 0.03 electron. A positive imbalance makes Vzz more positive, but uneven p orbitals, which aren't counted, often outweigh it.", "The gradient at Pt is what is left of large parts that cancel.", "At Eu and In, a coarser mesh of k-points may change the gradient by up to a quarter, or by 0.04 × 10²¹ V/m² where it is small.", "The remaining notes are on the crystal's structure and ground state.", "The magnetic order is undecided, since the lowest states are too close to rank with confidence.", "Spin–orbit coupling takes the ground state's density of states at the Fermi level from 0.86 to 1.07 per eV per atom. So large a change may come from a sharp peak, and is then unreliable."]}, "run_times": {"this_property": ["r²SCAN single point with electric field gradients (24 atoms, 336 k-points, spin-polarised): 14 min on 16 vCPUs (Intel Xeon).", "r²SCAN single point with electric field gradients on a coarser k-mesh as a check (24 atoms, 160 k-points, spin-polarised): 3.1 min on 16 vCPUs (Intel Xeon).", "r²SCAN single point (24 atoms, 160 k-points, spin-polarised): 2.5 min on 16 vCPUs (AMD EPYC).", "Together these used 5.3 vCPU-hours."]}}